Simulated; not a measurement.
{"property": "hyperfine couplings of a paramagnetic defect, as ESR and ENDOR would see them", "host": "monoclinic HfO₂", "formula": "HfO2", "defect": "F on a site of O", "symbol": "F_O", "charge": 0, "spin_S": "1/2", "lies_on": "site 2 of O's 2 kinds (3 Hf at a mean 2.08 Å in the crystal)", "method": "Every coupling is calculated by DFT, and not measured, in the plane-wave PAW program VASP 6.6.1 (a patched build), with the tensors as in Szász, Hornos, Marsman and Gali (Phys. Rev. B 88, 075202). Each is under its method's name: the screened hybrid HSE06; DD-PBE0, an unscreened hybrid with a share of 1/ε∞ = 0.22 of exact exchange (with ε∞ from r²SCAN in our DFT code); the meta-GGA r²SCAN; or the GGA PBEsol. With less exact exchange a trapped carrier tends to spread further. The cell has 144 sites, on r²SCAN's lattice from our DFT code, with the Γ point alone, a cutoff of 400 eV and the PAW files F, Hf_sv and O. The starting structure and the spin came from an earlier search over sites, shapes and spins, in r²SCAN and HSE06 in our DFT code. HSE06 relaxed it at that spin, aiming at forces under 0.05 eV/Å. Each method was then made self-consistent at that one structure and spin, from HSE06's orbitals. The contact term includes VASP's perturbative term for the core's polarisation at F and O, which VASP finds with a GGA's potential in every method. It leaves out the frozen core's polarisation at Hf. No quadrupole coupling is given for Hf, as the field gradient there depends too much on the PAW file or on spin–orbit coupling. The calculation is scalar-relativistic, with no spin–orbit coupling, and so has no g shift and no orbital term. It has no vibrations either. Nuclear spins, moments and abundances are from EasySpin's table, after Stone (IAEA INDC(NDS)-0658 and 0650).", "lab_check": "Couplings of a host's own d metal, or of a guest like it, with spin in its d shell are hardly checked, and may be as poor as those of other transition metals. For transition-metal guests' own nuclei, the method missed its check against 28 measured couplings: HSE06's median error in a coupling's size was 39%, with 8 within 30%. DD-PBE0's was 39%, r²SCAN's 51% and PBEsol's 48%. Even the 16 d³ and d⁵ ions of V to Fe, which have little orbital moment, were all too small in size in HSE06, by 30 to 57%. The 5 d⁷ and d⁸ ions of Co, Ni and Cu, whose orbital term is left out, were all too large, by 15 to 216%. For nuclei other than transition-metal guests' own, the method passed its check against 73 measured couplings of 45 centres: HSE06's median error in a coupling's size was 7%, with 65 within 30%. DD-PBE0's was 7%, r²SCAN's 10% and PBEsol's 19%. HSE06's median error in 16 measured quadrupole couplings' sizes was 8%, and 58 of 71 centres had the point group of their source's model. Signs weren't checked, and many of the measured values were read from abstracts or from others' tables. Another 8 measured centres have no finished calculation.", "known_error": "In tests in HSE06 on a few centres, the largest coupling of the atom with the most spin changed by up to 7% in a cell twice as large (5 centres, in SiC, AlN, Si₃N₄ and HfO₂), by up to 3% with a higher cutoff and finer grids (9 centres), and by under 1% when relaxed further (10). In the first two of those tests, weaker couplings changed by up to 11% and 6%. All of those were at the Γ point. For five more centres in smaller cells of InGaZnO₄, In₂O₃ and ZnO, three of them at a mean-value point, the higher cutoff and finer grids changed none by over 4%. In narrower gaps the spin reaches further, and the errors are larger: for Se⁺ in Si, in PBEsol, 512 sites on a mesh changed the nearest Si's coupling by about 20%, and a weaker one by over a factor of two. Each PAW file was tested on a few small radicals or free ions, against all-electron X2C in PySCF in the same functional, with the coupling's operator by our own code. Each isotope below has VASP's error in a for the worst test with s-like spin, and for the worst with pure p or d spin, whose a comes from polarisation alone, where there was such a test. Those errors are percentages of the all-electron HSE06 value, and a positive one lies on the side away from zero. With p or d spin, much of r²SCAN's and PBEsol's difference from HSE06 in a is this error in the core's treatment, so b and the atoms' spins compare the functionals more fairly. The field gradients weren't tested in that way. Quadrupole couplings of B, Zn, Ga, Ge and In may be somewhat off. Searching 61 defects again, with three times the random moves, found a lower state at 7 of their 183 stable charges (4%).", "definitions": "Couplings are for H = S·A·I, with the state's whole spin S, and include the sign of the isotope's magnetic moment. The isotropic part a is the contact term. The axial part b is half of the dipolar principal value of largest size, so an axial tensor has a + 2b along its axis and a − b across it. At g = 2, 28.0 MHz splits a line by 1 mT. Vzz is the electric field gradient's principal value of largest size, and η is |Vxx − Vyy|/|Vzz|. In the methods other than HSE06, b and Vzz are from the principal values whose axes lie nearest to HSE06's. An atom's spin is the net spin, in electrons, of all the space that is nearer to it than to any other atom, so a vacancy's is shared among its neighbours. The parts by angular momentum are those within its PAW sphere, which misses much of a diffuse orbital and can take in some of a neighbour's. Places are in Å from the defect's middle. They and the axes are in the Cartesian frame of the primitive cell below. A small v is a vacancy.", "notes": ["Spin lies in the d shell of Hf. Except in high-spin d⁵ and octahedral d³, the missing orbital term can change its couplings by up to a factor of three, or even their sign."], "structure_in_HSE06": {"in_words": "One F lies on a 3-fold site of O, with 3 Hf at 2.18 to 2.26 Å and 6 O at 2.48 to 2.78 Å.", "atoms_as_element_x_y_z_spin": ["F 0.00 0.00 0.00 0.01", "Hf -1.28 -1.61 0.73 0.00", "Hf 1.83 1.22 0.21 0.28", "Hf -0.80 0.69 -2.00 0.01", "O -2.24 -0.49 -0.93 0.00", "O 0.94 1.71 -1.62 0.02", "O -0.47 -0.84 2.53 0.00", "O 0.43 2.50 1.04 0.06", "O 0.50 -2.56 0.92 0.00", "O 0.38 -0.85 -2.62 0.00", "O 2.35 -0.37 1.65 0.01", "O -1.84 2.17 -0.74 0.00", "O 2.77 -0.47 -0.97 0.01"]}, "spin_on_all_atoms_by_element": {"HSE06": {"F": 0.01, "Hf": 0.64, "O": 0.35}, "DD-PBE0": {"F": 0.01, "Hf": 0.64, "O": 0.35}, "r²SCAN": {"F": 0.01, "Hf": 0.64, "O": 0.35}, "PBEsol": {"F": 0.01, "Hf": 0.63, "O": 0.36}}, "isotopes": {"¹⁹F": {"I": "1/2", "γ/2π_MHz/T": 40.078, "natural_abundance_percent": 100.0, "tests_on_radicals": {"with s-like spin": {"all_electron_a_in_HSE06_MHz": 999, "VASP's_error_percent": {"HSE06": -1, "r²SCAN": 7, "PBEsol": 0}}, "with pure p spin": {"all_electron_a_in_HSE06_MHz": 153, "VASP's_error_percent": {"HSE06": 32, "r²SCAN": 205, "PBEsol": 59}}, "VASP's_error_in_b_in_HSE06_percent": 1}}, "¹⁷⁷Hf": {"I": "7/2", "γ/2π_MHz/T": 1.728, "Q_barn": 3.37, "natural_abundance_percent": 18.6, "tests_on_radicals": {"with pure d spin": "none", "with s-like spin": {"all_electron_a_in_HSE06_MHz": 511, "VASP's_error_percent": {"HSE06": 10, "r²SCAN": 10, "PBEsol": 12}}, "VASP's_error_in_b_in_HSE06_percent": -7}}, "¹⁷O": {"I": "5/2", "γ/2π_MHz/T": -5.774, "Q_barn": -0.0256, "natural_abundance_percent": 0.038, "tests_on_radicals": {"with s-like spin": {"all_electron_a_in_HSE06_MHz": -275, "VASP's_error_percent": {"HSE06": 3, "r²SCAN": 15, "PBEsol": 6}}, "with pure p spin": {"all_electron_a_in_HSE06_MHz": -58.8, "VASP's_error_percent": {"HSE06": 5, "r²SCAN": 69, "PBEsol": 19}}, "VASP's_error_in_b_in_HSE06_percent": 2}}}, "about_the_shells": "No symmetry was imposed on the runs. The approximate point group has those of the crystal's operations that keep the nearby atoms within 0.07 Å (0.2 Å in a flexible network, if its bonds match), and the main spins and their couplings within 15%, in HSE06 or on a mesh if one was run. Spins and tensors are averaged over it, since the supercell and its k-point often have less symmetry than the defect. Where they split like nuclei by more than that, the group found is too low. A shell is the nuclei of one element that lie about as far from the defect's middle and whose principal values match within about 5% of the largest, by symmetry or by chance. Its values are their mean, and its place, neighbours and axis are those of one of them. Only the defect's own atoms, those with the most spin and the most strongly coupled are given, and none that lies nearly as close to the defect's image in the next cell. The values are for one frozen structure, whose spin can be gathered on fewer atoms than ESR finds. A real centre that hops or tunnels between like distortions shows their average, and one on another of the host's sites may differ.", "approximate_point_group": "C1", "shells": [{"nucleus": "¹⁹F", "count": 1, "role": "the defect's own", "place_Å": "0.00 0.00 0.00", "from_the_nearest_atom_with_the_most_spin_Å": 2.21, "neighbours": "3 Hf at 2.18 to 2.26 Å and 1 O at 2.48 Å", "spin_on_each_atom": {"HSE06": 0.009, "DD-PBE0": 0.009, "r²SCAN": 0.009, "PBEsol": 0.009}, "spin_in_its_sphere_in_HSE06": {"p": 0.001}, "isotropic_a_MHz": {"HSE06": 11.9, "DD-PBE0": 11.9, "r²SCAN": 15.9, "PBEsol": 8.22}, "core's_part_of_a_in_HSE06_MHz": -1.71, "axial_b_MHz": {"HSE06": 5.07, "DD-PBE0": 5.09, "r²SCAN": 5.03, "PBEsol": 4.55}, "principal_values_in_HSE06_MHz": [22.0, 7.47, 6.12], "axis_of_b_in_HSE06": "0.83 -0.56 0.04"}, {"nucleus": "¹⁷⁷Hf", "count": 1, "place_Å": "3.86 3.66 0.66", "from_the_nearest_atom_with_the_most_spin_Å": 3.2, "neighbours": "7 O at 2.07 to 2.25 Å", "spin_on_each_atom": {"HSE06": 0.158, "DD-PBE0": 0.156, "r²SCAN": 0.149, "PBEsol": 0.135}, "spin_in_its_sphere_in_HSE06": {"s": 0.001, "p": 0.002, "d": 0.131}, "isotropic_a_MHz": {"HSE06": -18.4, "DD-PBE0": -17.3, "r²SCAN": -24.8, "PBEsol": -10.2}, "axial_b_MHz": {"HSE06": 5.67, "DD-PBE0": 5.76, "r²SCAN": 4.86, "PBEsol": 5.23}, "principal_values_in_HSE06_MHz": [-25.1, -23.1, -7.07], "axis_of_b_in_HSE06": "0.98 0.20 0.07"}, {"nucleus": "¹⁷⁷Hf", "count": 1, "role": "the one with the most spin in HSE06", "place_Å": "1.83 1.22 0.21", "neighbours": "6 O at 2.07 to 2.27 Å and 1 F at 2.21 Å", "spin_on_each_atom": {"HSE06": 0.283, "DD-PBE0": 0.278, "r²SCAN": 0.262, "PBEsol": 0.221}, "spin_in_its_sphere_in_HSE06": {"s": 0.002, "p": 0.003, "d": 0.248}, "isotropic_a_MHz": {"HSE06": -12.3, "DD-PBE0": -9.84, "r²SCAN": -13.9}, "axial_b_MHz": {"HSE06": 7.26, "DD-PBE0": 7.38, "r²SCAN": 5.43, "PBEsol": 6.36}, "principal_values_in_HSE06_MHz": [-23.4, -15.8, 2.21], "axis_of_b_in_HSE06": "0.01 1.00 -0.09"}, {"nucleus": "¹⁷⁷Hf", "count": 1, "place_Å": "4.35 0.63 -1.96", "from_the_nearest_atom_with_the_most_spin_Å": 3.38, "neighbours": "7 O at 2.05 to 2.24 Å", "spin_on_each_atom": {"HSE06": 0.029, "DD-PBE0": 0.03, "r²SCAN": 0.033, "PBEsol": 0.037}, "spin_in_its_sphere_in_HSE06": {"s": 0.001, "d": 0.028}, "isotropic_a_MHz": {"HSE06": 19.2, "DD-PBE0": 19.4, "r²SCAN": 14.3, "PBEsol": 16.5}, "axial_b_MHz": {"HSE06": -0.97, "DD-PBE0": -1.0, "r²SCAN": -0.96, "PBEsol": -1.16}, "principal_values_in_HSE06_MHz": [20.3, 20.1, 17.3], "axis_of_b_in_HSE06": "-0.27 -0.59 0.76"}, {"nucleus": "¹⁷O", "count": 1, "place_Å": "3.43 2.16 -0.82", "from_the_nearest_atom_with_the_most_spin_Å": 2.13, "neighbours": "4 Hf at 2.12 to 2.28 Å", "spin_on_each_atom": {"HSE06": 0.089, "DD-PBE0": 0.089, "r²SCAN": 0.084, "PBEsol": 0.077}, "spin_in_its_sphere_in_HSE06": {"p": 0.022}, "isotropic_a_MHz": {"HSE06": -4.12, "DD-PBE0": -4.03, "r²SCAN": -9.39, "PBEsol": -1.1}, "core's_part_of_a_in_HSE06_MHz": 4.17, "axial_b_MHz": {"HSE06": -7.12, "DD-PBE0": -7.11, "r²SCAN": -6.92, "PBEsol": -6.07}, "principal_values_in_HSE06_MHz": [-18.4, 3.64, 2.35], "axis_of_b_in_HSE06": "0.69 -0.65 -0.32", "quadrupole_coupling_eQVzz/h_MHz": {"HSE06": 0.41, "DD-PBE0": 0.41, "r²SCAN": 0.37, "PBEsol": 0.33}, "η_in_HSE06": 0.53}, {"nucleus": "¹⁷⁷Hf", "count": 1, "place_Å": "4.34 5.82 -1.94", "from_the_nearest_atom_with_the_most_spin_Å": 5.66, "neighbours": "7 O at 2.04 to 2.26 Å", "spin_on_each_atom": {"HSE06": 0.01, "DD-PBE0": 0.01, "r²SCAN": 0.012, "PBEsol": 0.015}, "spin_in_its_sphere_in_HSE06": {"s": 0.001, "d": 0.009}, "isotropic_a_MHz": {"HSE06": 17.5, "DD-PBE0": 17.9, "r²SCAN": 15.8, "PBEsol": 18.1}, "axial_b_MHz": {"HSE06": -0.43, "DD-PBE0": -0.44, "r²SCAN": -0.42, "PBEsol": -0.53}, "principal_values_in_HSE06_MHz": [18.2, 17.7, 16.7], "axis_of_b_in_HSE06": "0.55 0.02 0.83"}, {"nucleus": "¹⁷⁷Hf", "count": 1, "place_Å": "3.46 0.63 3.28", "from_the_nearest_atom_with_the_most_spin_Å": 3.53, "neighbours": "7 O at 2.04 to 2.25 Å", "spin_on_each_atom": {"HSE06": 0.011, "DD-PBE0": 0.011, "r²SCAN": 0.013, "PBEsol": 0.015}, "spin_in_its_sphere_in_HSE06": {"d": 0.01}, "isotropic_a_MHz": {"HSE06": 11.4, "DD-PBE0": 11.4, "r²SCAN": 8.97, "PBEsol": 10.4}, "axial_b_MHz": {"HSE06": -0.35, "DD-PBE0": -0.35, "r²SCAN": -0.34, "PBEsol": -0.38}, "principal_values_in_HSE06_MHz": [11.9, 11.6, 10.7], "axis_of_b_in_HSE06": "0.44 0.76 0.47"}, {"nucleus": "¹⁷⁷Hf", "count": 1, "place_Å": "2.12 3.24 -2.35", "from_the_nearest_atom_with_the_most_spin_Å": 3.27, "neighbours": "7 O at 2.06 to 2.28 Å", "spin_on_each_atom": {"HSE06": 0.084, "DD-PBE0": 0.085, "r²SCAN": 0.082, "PBEsol": 0.084}, "spin_in_its_sphere_in_HSE06": {"p": 0.001, "d": 0.068}, "isotropic_a_MHz": {"HSE06": -6.55, "DD-PBE0": -5.85, "r²SCAN": -10.8}, "axial_b_MHz": {"HSE06": 2.33, "DD-PBE0": 2.42, "r²SCAN": 1.97, "PBEsol": 2.56}, "principal_values_in_HSE06_MHz": [-9.97, -7.8, -1.89], "axis_of_b_in_HSE06": "-0.52 0.09 0.85"}], "agreement_between_methods": {"about": "Each is against HSE06. The overlap is 1 − Σ|s − s′|/Σ(|s| + |s′|) over all atoms, and is 1 where their spins are the same. The counts and the mean are over the shells above that have a principal value of 5 MHz or more in HSE06, and the mean is of the changes' sizes, in the principal value whose axis lies nearest to that of HSE06's largest. DD-PBE0 has nearly HSE06's share of exact exchange in this host, so their agreement is little test.", "DD-PBE0": {"overlap_of_the_atoms'_spins": 0.99, "shells_with_the_same_sign_of_a": "8 of 8", "same_strongest_shell": true, "mean_change_in_the_largest_principal_value_percent": 3}, "r²SCAN": {"overlap_of_the_atoms'_spins": 0.95, "shells_with_the_same_sign_of_a": "8 of 8", "same_strongest_shell": true, "mean_change_in_the_largest_principal_value_percent": 20}, "PBEsol": {"overlap_of_the_atoms'_spins": 0.88, "shells_with_the_same_sign_of_a": "7 of 8", "same_strongest_shell": false, "mean_change_in_the_largest_principal_value_percent": 32}}, "host_crystal": {"space_group": "P2_1/c", "primitive_cell_Å": ["5.1136 0.0000 -0.0068", "0.0000 5.1816 0.0000", "-0.8647 0.0000 5.2237"], "supercell_matrix": [[-1, 2, -1], [1, 2, 1], [2, -1, -1]], "nearest_image_Å": 12.4}, "run_times": ["a rough start in PBEsol or PBEsol+U, an HSE06 relaxation, and the couplings in HSE06 and then in the three other methods, in VASP (144 atoms): 5,058 s on 16 vCPUs (Intel Xeon)."]}